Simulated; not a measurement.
{"formula": "K5VO4F2", "space_group": "Amm2", "property": "orbital make-up of the electronic states", "method": {"name": "r²SCAN, with Löwdin's projections of the states", "program": "our DFT code", "known_error": "In our tests on 61 crystals, our DFT code and VASP agreed within 0.05 eV on a centre and 1 point on a share nine times in ten, but another choice of orbitals often changes a share by 10 to 60% of itself, and typically moves a centre by 0.1 eV, or by 0.3 for an early metal's d and 0.7 for a metal's p."}, "notes": ["Our DFT code projects the states on free atoms' orbitals, made orthogonal by Löwdin's method, and our own script averages over energy, so counts and shares are approximate.", "A shell's centre is the mean energy of the middle 80% of its filled states, over all its element's atoms, and its marks are the means around their 10% and 90% points. Its count includes its share of the bonds, so a formally empty shell has one too.", "What a shell has below the lowest energy that is counted, as in the 2s bands of N, O and F, is left out, so its count can be short.", "Energies are from the valence-band top, and states are counted down to −12 eV, or −17 for K 3p. A shell may have gaps between its marks, so its centre is a mean and needn't be a level. Weight in a distant band can pull a mark far out, and the centre too.", "The shares of the highest filled and the lowest empty state are means over any states that are degenerate with them. Those within 0.3 eV can differ, since a flatter band nearby can outweigh that state.", "The rest of the states lies in shells that aren't named, such as most elements' outer s, or in no orbital, as between the atoms. Most metals' empty p shells aren't projected on, so their neighbours' counts and shares take in part of that weight.", "The remaining notes are on the crystal's structure and ground state.", "In a chromate or an alkali metal's vanadate, the gap in r²SCAN can be too wide, as four were by 15 to 23% in our tests."], "values": {"filled_shells": {"K 3p": {"electrons_per_atom": 6.0, "centre_eV": -11.65, "lower_mark_eV": -12.0, "upper_mark_eV": -11.4}, "V 3d": {"electrons_per_atom": 3.0, "centre_eV": -2.35, "lower_mark_eV": -2.5, "upper_mark_eV": -2.1}, "O 2p": {"electrons_per_atom": 5.0, "centre_eV": -1.28, "lower_mark_eV": -2.4, "upper_mark_eV": -0.1}, "F 2p": {"electrons_per_atom": 5.8, "centre_eV": -1.98, "lower_mark_eV": -2.2, "upper_mark_eV": -1.6}}, "shares_within_0.3_eV_of_the_valence_band_top_percent": {"O 2p": 97, "the rest": 2}, "shares_within_0.3_eV_of_the_conduction_band_bottom_percent": {"V 3d": 65, "O 2p": 25, "the rest": 9}, "shares_of_the_highest_filled_state_percent": {"O 2p": 98, "the rest": 2}, "shares_of_the_lowest_empty_state_percent": {"V 3d": 67, "O 2p": 23, "the rest": 10}}, "structure": {"cell": {"a": 7.63, "b": 9.573, "c": 6.181}, "sites": [["K", "2a", 0, 0, 0], ["K", "8f", 0.2623, 0.1866, 0.4843], ["V", "2b", 0.5, 0, 0.9856], ["O", "4c", 0.3167, 0, 0.1476], ["O", "4e", 0.5, 0.1444, 0.8205], ["F", "4d", 0, 0.2163, 0.7451]], "relaxed_in": "r²SCAN", "starting_structure": "a calculated one from the Alexandria database"}, "ground_state": {"method": "r²SCAN", "program": "our DFT code", "energy_above_hull_meV_per_atom": 33, "magnetic_order": "none"}, "notes_on_the_results": {"notes": ["The highest energy at which K 3p holds most of the states is −11.31 eV, and the next band begins 8.65 eV above that."]}, "run_times": {"this_property": ["Our DFT code, r²SCAN single point with density of states (12 atoms, 100 k-points, 968-point k-mesh for the density of states): 49 s on 16 vCPUs (Intel Xeon)."]}}